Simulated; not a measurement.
{"formula": "Cu6NbVTe8", "space_group": "P-42m", "property": "point defect", "of": {"defect": "Mo on V's site"}, "method": {"name": "r²SCAN+rVV10 supercell at one k-point, searched from several starting structures in PBEsol, corrected for its size, and set against HSE06's band edges", "program": "VASP 6.6.1, with our DFT code for the band edges and the permittivity, and pydefect 0.10.1 for the correction"}, "notes": ["Charges from +1 to −1 were calculated, in a supercell of 64 atoms whose images lie 11.8 Å apart. There, at one mean-value k-point, away from Γ, VASP relaxed eleven defect structures with PBEsol, and then, with r²SCAN+rVV10, the best at each charge that the defect held. A relaxation stops, often at its first step in the second functional, once it is predicted to gain under 4 meV more in the first or 8 meV in the second, and that gain is counted. One that runs out of steps may have up to 50 meV left. The size correction (after Kumagai and Oba) uses a static permittivity of 10.5 to 10.6 by axis.", "The remaining notes are on the crystal's structure and ground state.", "r²SCAN+rVV10 puts Cu's and Ag's filled d levels too high, so such a compound's gap is typically 0.6 to 1.1 eV too narrow, and can close."], "caution": "Some of these results are doubtful; see the notes after them.", "structure": {"cell": {"a": 5.877, "c": 11.739}, "sites": [["Cu", "2e", 0.5, 0, 0], ["Cu", "2f", 0.5, 0, 0.5], ["Cu", "2g", 0, 0, 0.2506], ["Nb", "1a", 0, 0, 0], ["V", "1c", 0, 0, 0.5], ["Te", "4n", 0.252, 0.252, 0.3745], ["Te", "4n", 0.2606, 0.2606, 0.8691]], "relaxed_in": "r²SCAN+rVV10", "starting_structure": "a guess, made by putting other elements into another crystal's structure, and relaxing or resizing it with learned potentials"}, "values": {"host_band_gap_eV": 1.35, "stable_charges": [1, 0], "further_charges_may_be_stable": true, "transition_levels": [{"charges": "+1/0", "above_valence_band_eV": null, "below_conduction_band_eV": null}], "formation_energy_with_fermi_level_at_valence_band_top_eV": {"+1": -0.35, "0": null, "-1": 2.02}, "formation_energy_with_fermi_level_in_mid_gap_eV": 0.32, "growth_for_these_energies": {"favours_the_defect": "most", "chemical_potentials_from_elements_at_0_K_eV": {"Mo": -0.69, "V": -1.62}, "in_equilibrium_with": ["solid Cu₃NbTe₄ from the Materials Project", "solid Cu₅Te₄ from our own calculations", "solid Cu₇Te₄ from OQMD", "solid MoTe₂ from the Materials Project"]}, "unpaired_electrons": {"+1": 0, "0": 1}}, "ground_state": {"method": "r²SCAN+rVV10", "program": "our DFT code", "energy_above_hull_meV_per_atom": 0, "magnetic_order": "none"}, "notes_on_the_results": {"notes": ["Aligned by the mean electrostatic potential, HSE06's valence-band top lies 0.33 eV below r²SCAN+rVV10's, and its conduction-band bottom 0.23 eV above r²SCAN+rVV10's, whose gap is 0.79 eV with the supercell's settings. These values leave out spin–orbit coupling, which narrows the ground state's gap by 0.08 eV. Unless it is said below, a deep level stays put while those edges move, so its depth changes by that edge's shift.", "It isn't known whether the defect can turn negative.", "At a charge of +1, it has 4 Te at 2.59 Å and 6 Cu at 2.92 to 2.95 Å, where V had 4 Te at 2.56 Å and 6 Cu at 2.94 Å. At a charge of 0 the defect has the localised electron. 38% of its orbital is on one Mo, with 22% in all on three V, up to 8.3 Å away. The Mo's 4 bonds to Te, of 2.59 Å, lengthen by 0.02 Å.", "The following capture's numbers are only for information, and aren't settled, since the energy of one of its two charges isn't. At a charge of 0 the defect can capture a hole from the valence-band top, which frees 0.96 eV. The atoms then move, by 0.9 amu^½ Å in mass-weighted distance, and give 0.02 eV to phonons, so the emission peaks at 0.94 eV. They relax too little within the cell for the phonons' energy to be told from noise, but by a classical estimate the band is 0.08 eV wide at half its height at 300 K. As it came, that energy is 21 meV, for a Huang–Rhys factor of 1.1, which is only for information. The two states' parabolas cross 9.4 eV up, which is the classical barrier to capture without light. Any error in HSE06's gap passes into these energies.", "Where Mo has a partly filled d or f shell, its levels are less sure, since r²SCAN misplaces such a shell. At a charge of −1 the extra electrons spread widely from each of the search's usual starting structures that settled in PBEsol, whose conduction band lies too low. So four distorted starting structures were relaxed again at a k-point where that band lies 0.21 eV higher. None gave a settled structure with those electrons localised in the gap. A DX centre isn't ruled out.", "At a charge of 0 the electron is loosely trapped. In our tests such ones came out up to 1.1 eV deeper than in HSE06, so that charge's energy and levels aren't settled.", "These numbers aren't settled, and are only for information. With the Fermi level at the valence-band top, the formation energy came out at 0.61 eV at a charge of 0. A localised carrier's energy is from an orbital of the distorted cell without it, and moves with its band edge from r²SCAN to HSE06. Counted from the valence-band top, the runs put the level (+1/0) at 0.96 eV.", "With the Fermi level less than 0.35 eV above the valence-band top its energy is below zero, so it would form until it had pushed the Fermi level back.", "At a charge of −1, where it isn't stable, the last carriers may be the band's own, which only so small a cell holds near the defect. Only the nearest neighbours are listed, so longer bonds may be left out."], "on_the_method": {"known_error": "Twenty donors' levels were 0.15 eV from measured ones on average, but the seven deeper than 0.1 eV were 0.4 off and the worst 1.4; formation energies were 0.5 eV off for Schottky and Frenkel pairs, nearly all in halides, and a like calculation of neutral oxygen vacancies was 0.8 eV off."}}, "run_times": {"this_property": ["Our DFT code, r²SCAN single point, 2 runs (16 atoms): 22 s (32 k-points) and 39 s (100 k-points) on 4 vCPUs (AMD EPYC).", "Our DFT code, r²SCAN single point with band energies (16 atoms, 64 k-points, bands at 59 k-points): 23 s on 16 vCPUs (AMD EPYC).", "Our DFT code, r²SCAN single point with band energies, 2 runs (16 atoms): 32 s (64 k-points, bands at 13 k-points) and 33 s (75 k-points, bands at 4 k-points) on 4 vCPUs (AMD EPYC).", "Our DFT code, HSE06 single point with band energies (16 atoms, 75 k-points, bands at 5 k-points): 3.9 min on 32 vCPUs (AMD EPYC).", "Our DFT code, r²SCAN DFPT Γ-point phonons, permittivity and Born charges with their ground state (16 atoms, 64 k-points, further k-points of its own for the field's response): 2.1 min on 16 vCPUs (AMD EPYC).", "pydefect, finite-size charge corrections, 19 runs: 2 to 4 s each on 4 vCPUs (Intel Xeon), summing to 41 s.", "Its runs, timed or not, include those on the perfect crystal, and any on an element, but not those behind its hull of competing phases."]}}